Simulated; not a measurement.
{"formula": "CsMg3ZnAs3", "space_group": "Pmm2", "property": "refractive index and optical absorption", "method": {"name": "r²SCAN+rVV10 by independent particles, moved to HSE06's gap, without excitons, local fields, phonons or spin–orbit coupling", "program": "dft", "known_error": "In our tests on 54 crystals with direct gaps over 1.2 eV, it missed the refractive index measured below the gap by 3% on average, while Abbe numbers were about a quarter too high, and absorption near the edge was often only half the measured."}, "notes": ["The onsets share the error of HSE06's gap. In our tests on 150 semiconductors to which it gave 1 to 4 eV, HSE06 missed the measured gap by 0.3 eV on average, and was up to about 1 eV too narrow in ionic ones.", "The remaining notes are on the crystal's structure and ground state.", "The gap in r²SCAN+rVV10 is typically 20 to 30% too narrow, by our tests."], "caution": "Some of these results are doubtful; see the notes after them.", "structure": {"cell": {"a": 4.307, "b": 4.444, "c": 10.658}, "sites": [["Cs", "1a", 0, 0, 0], ["Mg", "1b", 0, 0.5, 0.3499], ["Mg", "1c", 0.5, 0, 0.341], ["Mg", "1c", 0.5, 0, 0.6544], ["Zn", "1b", 0, 0.5, 0.6621], ["As", "1a", 0, 0, 0.5022], ["As", "1d", 0.5, 0.5, 0.2159], ["As", "1d", 0.5, 0.5, 0.7822]], "relaxed_in": "r²SCAN+rVV10", "starting_structure": "a calculated one from the Open Quantum Materials Database"}, "values": {"refractive_index_at_long_wavelengths": 2.76, "electronic_permittivity": 7.59, "refractive_index_at_589_nm": 3.12, "refractive_index_at_589_nm_by_polarisation": {"along a": 3.16, "along b": 3.13, "along c": 3.08}, "birefringence_at_long_wavelengths": 0.069, "birefringence_at_589_nm": 0.071, "abbe_number": null, "onset_of_direct_absorption_at_1_per_μm_eV": 1.89, "onset_above_band_gap_eV": 0.2, "onset_of_direct_absorption_at_10_per_μm_eV": 2.82, "direct_absorption_at_589_nm_per_μm": 2.9, "efficiency_of_an_ideal_solar_cell_0.5_μm_thick_by_direct_absorption_percent": 21.6}, "ground_state": {"method": "r²SCAN+rVV10", "program": "dft", "energy_above_hull_meV_per_atom": 6, "magnetic_order": "none"}, "notes_on_the_results": {"notes": ["Every transition is moved up by 0.32 eV, which makes the least direct gap 1.82 eV, as in HSE06. The band gap in HSE06 is 1.69 eV, and without phonons nothing is absorbed between the two.", "The transition across r²SCAN+rVV10's least direct gap, at Γ, is allowed: its Kane energy 2|p|²/m is 2.61 eV, as a mean over polarisations (4.1 along a, 0.00 along b and 3.7 along c). That is summed over the 2 transitions within about 0.03 eV of the lowest. Another strong transition lies only 0.13 eV higher, and isn't counted.", "Some polarisation reaches 1 per μm at 1.85 eV, and at 2.00 eV all of them do, a spread of 0.15 eV. By axis, it is first reached at 1.85 eV along a, 2.00 eV along b and 1.88 eV along c.", "Up to 9 eV, the mean ε₂, smoothed by 0.1 eV, has a peak of 18 at 4.4 eV.", "Light of 589 nm lies above the direct gap, so the index there is the real part of a complex one, which we haven't tested and which can change fast with the wavelength. The mean index rises by 0.2266 from 656 to 486 nm, for an Abbe number of 9.4, which doesn't count, since the crystal absorbs at or near those wavelengths.", "Sunlight (AM1.5G) offers 22.7 mA/cm² above the band gap of 1.69 eV, of which a film 500 nm thick on a mirror, with no reflection at its front, absorbs 17.0 by direct transitions. With only the radiative loss of a perfect absorber with that gap, a film's efficiency would be 21.6%.", "Spin–orbit coupling, which is left out, narrows the band gap by 0.09 eV, and may move the onsets by as much."]}, "run_times": {"this_property": ["HSE06 single point with band energies (8 atoms, 108 k-points, bands at 9 k-points): 28 s on 16 vCPUs (AMD EPYC).", "r²SCAN+rVV10 single point with independent-particle optics (8 atoms, 80 k-points, 40-point k-mesh for the optics, 86 bands, k·p interpolation between the k-points): 35 s on 4 vCPUs (Intel Xeon).", "r²SCAN+rVV10 single point with independent-particle optics (8 atoms, 80 k-points, 1 k-point for the optics, 15 empty bands): 20 s on 4 vCPUs (Intel Xeon).", "Together these used 11 vCPU-minutes."]}}